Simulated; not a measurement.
{"formula": "LaHfRh", "space_group": "P4/nmm", "property": "relaxed structure and formation energy", "method": {"name": "r²SCAN", "program": "dft", "known_error": "On alloys and other crystals with few anions or none in our tests, it missed measured formation enthalpies by 0.05 eV per atom and volumes by 1.5% on average. Its competing phases and elements may have used one too. Put on one zero, their energies agreed within 0.13 meV per atom in nine of ten, but about one magnetic run in fifty ended in another state."}, "notes": ["A learned potential took the relaxation's first steps, and DFT finished it. No distortion of lower symmetry was looked for, except any that an order of spins or orbitals brings, so the crystal may be unstable against one.", "The values with spin–orbit coupling rest on a further run, with no atom moved. All the others leave it out.", "The hull is built from a list of measured and predicted phases of these elements, in the same method. Most of those were relaxed by a learned potential and then loosely by DFT, which in a few left the potential's cell as it was.", "In our tests the cohesive energies of 22 transition metals missed by 0.4 eV per atom on average, and a compound carries its elements' errors in proportion.", "The states at the Fermi level are averaged over about 0.1 eV.", "The formation energy is relative to double hcp La, hcp Hf and fcc Rh.", "Our list of phases has no other structure of this formula, so none was compared."], "structure": {"origin_choice": 2, "cell": {"a": 4.665, "c": 6.696}, "sites": [["La", "2c", 0.25, 0.25, 0.3821], ["Hf", "2a", 0.75, 0.25, 0], ["Rh", "2c", 0.25, 0.25, 0.805]], "relaxed_in": "r²SCAN", "before_relaxation": {"source": "a calculated one from the Open Quantum Materials Database", "space_group": "P4/nmm", "origin_choice": 2, "cell": {"a": 4.659, "c": 6.733}, "sites": [["La", "2c", 0.25, 0.25, 0.3784], ["Hf", "2a", 0.75, 0.25, 0], ["Rh", "2c", 0.25, 0.25, 0.8051]]}}, "values": {"formation_energy_eV_per_atom": -0.643, "energy_above_hull_meV_per_atom": 0, "cohesive_energy_eV_per_atom": 5.89, "band_gap_eV": 0.0, "states_at_fermi_level_per_eV_per_atom": 0.99, "unenhanced_sommerfeld_coefficient_mJ_per_K2_per_mol_of_atoms": 2.33, "density_g_per_cm3": 9.58, "volume_Å3_per_atom": 24.29, "magnetic_order": "none", "formation_energy_with_spin_orbit_eV_per_atom": -0.645, "band_gap_with_spin_orbit_eV": 0.0, "states_at_fermi_level_with_spin_orbit_per_eV_per_atom": 0.99, "dimensions_of_bonding": 3, "is_polar": false, "nearest_neighbours_Å": {"Hf–Rh": 2.67, "La–Rh": 2.83}, "neighbours": {"La": "5 Rh (1 at 2.83 and 4 at 3.53 Å), 4 Hf at 3.46 Å and 4 La at 3.66 Å", "Hf": "4 Rh at 2.67 Å, 4 Hf at 3.30 Å and 4 La at 3.46 Å [distorted cuboctahedron]", "Rh": "4 Hf at 2.67 Å and 5 La (1 at 2.83 and 4 at 3.53 Å)"}, "lowest_mixture_of_other_formulas": [{"formula": "La7Rh3", "space_group": "P6_3mc", "share_of_atoms": 0.476, "formation_energy_eV_per_atom": -0.572, "structure_is_from": "the Materials Project"}, {"formula": "Hf2Rh", "space_group": "Fd-3m", "share_of_atoms": 0.429, "formation_energy_eV_per_atom": -0.639, "structure_is_from": "the Materials Project"}, {"formula": "HfRh", "space_group": "Cmcm", "share_of_atoms": 0.095, "formation_energy_eV_per_atom": -0.946, "structure_is_by_analogy": true}], "energy_above_that_mixture_meV_per_atom": -6}, "notes_on_the_results": {"notes": ["The relaxed crystal is itself among the listed phases, one from OQMD.", "No lower state came from starting with parallel or opposed spins."]}, "run_times": {"relaxation_and_ground_state": ["The learned potential PET-MAD, first guess at the structure, which DFT may not use (6 atoms): 14 s on 4 vCPUs (AMD EPYC).", "r²SCAN single point, 17 runs: from 4 s (6 atoms, 216 k-points, light settings) to 43 s (12 atoms, 108 k-points, spin-polarised, light settings) on 4 vCPUs, summing to 5.1 min.", "r²SCAN relaxation (6 atoms, 256 k-points, 6 steps): 30 s on 4 vCPUs (AMD EPYC).", "r²SCAN single point with band energies (6 atoms, 294 k-points, bands at 157 k-points): 13 s on 4 vCPUs (AMD EPYC 9R45).", "r²SCAN single point with density of states (6 atoms, 245 k-points, 1,960-point k-mesh for the density of states): 9 s on 4 vCPUs (AMD EPYC).", "r²SCAN+SOC single point with density of states (6 atoms, 245 k-points, 1,960-point k-mesh for the density of states): 55 s on 4 vCPUs (Intel Xeon Platinum 8488C).", "Together these used 29 vCPU-minutes."]}}